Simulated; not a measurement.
{"formula": "KCoPO4·H2O", "space_group": "Pc", "property": "lattice thermal conductivity", "of": {"temperature_K": 600}, "method": {"name": "the phonons' Boltzmann equation with three-phonon, four-phonon and isotope scattering but none by spins, and wave-like tunnelling between branches, on forces from r²SCAN+U", "program": "The DFT code, phono3py 4.13 and FourPhonon 1.3, with our own scripts for the force constants", "known_error": "In our tests near 300 K, some in PBEsol, crystals that were too anharmonic for this method or had imaginary modes came out at 0.3 to 4 times the measured value."}, "notes": ["The crystal is taken as perfectly ordered, and any mixing of its elements on one kind of site, as in a solid solution, would usually lower the conductivity, and greatly if their masses differ widely.", "The forces are those of the antiferromagnetic state that was calculated, at 0 K. Heat that the spins carry is left out, and so is their scattering of phonons. That scattering would lower the lattice's part, above all where the spins are disordered. In our test at 300 K, MnF₂, MnO and MnTe, and NiO and Fe₂O₃ with a U, came out at 0.7 to 1.4 times their measured conductivities, but Cr₂O₃ at 3.4 times.", "An element's sites are numbered in the order in which the structure lists them.", "Wavevectors q are in the reciprocal axes of the conventional cell.", "The remaining notes are on the crystal's structure and ground state.", "In our tests on oxides, the gap in r²SCAN with a U missed measured ones by 0.5 eV on average, and was about as often too wide as too narrow.", "r²SCAN+U can choose the wrong magnetic order, or give one to a crystal that really has none."], "caution": "Some of these results are doubtful; see the notes after them.", "values": {"conductivity_W_per_m_K": null}, "structure": {"cell": {"a": 4.786, "b": 8.251, "c": 7.184, "beta": 128.95}, "sites": [["K", "2a", 0, 0.0443, 0], ["Co", "2a", 0.1202, 0.4853, 0.9952], ["H", "2a", 0.476, 0.3097, 0.8903], ["H", "2a", 0.6522, 0.2933, 0.1632], ["P", "2a", 0.5607, 0.2859, 0.5001], ["O", "2a", 0.215, 0.377, 0.2862], ["O", "2a", 0.4248, 0.2868, 1], ["O", "2a", 0.4915, 0.1062, 0.4958], ["O", "2a", 0.6452, 0.3695, 0.7266], ["O", "2a", 0.8676, 0.3127, 0.4892]], "relaxed_in": "r²SCAN+U (U = 2.3 eV on Co)", "starting_structure": "a calculated one from the Materials Project"}, "ground_state": {"method": "r²SCAN+U", "program": "dft", "energy_above_hull_meV_per_atom": 1, "magnetic_order": "antiferromagnetic"}, "notes_on_the_results": {"notes": ["Those differ slightly, which adds to the error of any difference between the runs, and can by itself fail a check.", "The conductivity isn't settled, since the calculation gives its phonons a mean width of 23.9% of their frequencies, counting none as over 100%, which is too wide for the method, whose limit is 8%. That width may be the method's error, since the crystal has stiff bonds, with phonons up to 3533 cm⁻¹, and where such bonds swing, as in a molecular ion, this method can overstate four-phonon scattering. Without four-phonon scattering, whose calculated rates are unsure once they are so high, the mean width would be 7.0%. The fitted force constants give no imaginary phonon.", "The solution itself came to 1.46 W/(m K), as a mean over directions. That and the figures below may be far off, and count as no values. In our tests, crystals that were too anharmonic mostly came out at 0.4 to 0.9 times their measured conductivities, but CuI at 4 times. The force constants were fitted to the forces in 70 randomly displaced supercells, with Born charges found by perturbation theory with PBEsol+U, on the crystal as relaxed in that, with a U of 3.32 eV on Co.", "By direction, the solution came to 1.52 W/(m K) along a, 0.88 along b and 2.01 along c, and its principal values are 0.88, 1.43 and 2.06. The lowest lies along b.", "The heat capacity is 3.04 MJ/(m³ K). In displacements as large as classical thermal motion's, the cubic forces are 22% of the harmonic ones. The strongest bonds set that figure, which says little of a loosely held atom. Over all the modes, most of which carry little heat, the phonons' widths are on average 23.9% of their frequencies, and would be 7.0% without four-phonon scattering. Four-phonon collisions make 36% of the scattering of those that carry the heat.", "Half of the heat is carried by phonons below 52 cm⁻¹, and nine tenths below 210, in a spectrum that reaches 3533 and whose widest gap runs from 1583 to 3455. Half is carried by free paths of over 3.9 nm, in modes that hold 0.51% of the heat capacity. Half is carried by phonons that are faster than 2.8 km/s, and half by those that live longer than 1.2 ps. These medians follow whichever modes still carry the heat, so more scattering can raise them. Those figures are of the mean over directions. In the worst one, half of the heat is carried by modes that hold 0.13% of the heat capacity, and the carriers' velocities have a median component that way of 1.9 km/s, and their lifetimes a median of 2.3 ps. In the best, those are 0.46%, 2.3 km/s and 0.95 ps.", "By frequency, in steps of 100 cm⁻¹ from zero, the shares of the heat are 79, 11, 3, 1, 1, 0, 0, 0, 0 and 2%, with 4% above 1000. By branch, counted from the lowest at each wavevector, the first 6 carry 26, 26, 24, 3, 1 and 1%, and the other 54 together 19%.", "These are the 8 modes with the largest shares of the heat on this mesh of 315 wavevectors, each with its number of equivalent wavevectors, its frequency, speed and lifetime, and their joint share: branch 3 at q = (1/9, 0, −1/7), ×2, 46 cm⁻¹, 5.3 km/s, 3.6 ps, 4.8%; branch 3 at q = (0, 1/5, 0), ×2, 38 cm⁻¹, 4.4 km/s, 3.6 ps, 3.4%; branch 3 at q = (1/9, 1/5, −1/7), ×4, 58 cm⁻¹, 4.6 km/s, 1.9 ps, 3.3%; branch 1 at q = (0, 0, 1/7), ×2, 20 cm⁻¹, 2.6 km/s, 9.0 ps, 3.1%; branch 3 at q = (0, 1/5, 1/7), ×4, 58 cm⁻¹, 5.2 km/s, 1.2 ps, 2.7%; branch 2 at q = (1/9, 0, −1/7), ×2, 25 cm⁻¹, 3.2 km/s, 5.1 ps, 2.5%; branch 1 at q = (1/9, 1/5, −1/7), ×4, 28 cm⁻¹, 2.8 km/s, 3.5 ps, 2.4%; branch 2 at q = (0, 1/5, 0), ×2, 25 cm⁻¹, 2.9 km/s, 5.1 ps, 2.2%. The modes nearest Γ also stand for the longer waves that the mesh misses, so their shares, and those of the lowest frequencies, depend on the mesh. The four-phonon rates are sampled at random, so the lifetime and share of a mode that is scattered mostly that way can be far off.", "It would be 23% higher without four-phonon scattering, the same with one isotope of each element, and the same by relaxation times, which treat every collision as resisting the flow. Tunnelling between modes gives 70% of it, or 1.0 W/(m K), which is left out of the shares of the heat above. Our own correction for the longest sound waves, which phono3py's mesh samples poorly, gives 6% of the conductivity. In grains of 100 nm, whose walls scatter every phonon, it is 1.43 W/(m K), or 98% as much. That includes 1.0 W/(m K) of tunnelling, which was calculated again with the walls' scattering added to the modes' widths. Of the heat in those grains, tunnelling aside, half is carried below 55 cm⁻¹ and nine tenths below 230, and the lowest three branches carry 74%. With tunnelling, the conductivity within such a grain is 1.48 W/(m K) along a, 0.85 along b and 1.97 along c. Tunnelling isn't calculated again for the mean values without four-phonon scattering and with one isotope of each element, but is held at 1.0 W/(m K).", "By the fitted force constants, the lowest optical mode at Γ is 73 cm⁻¹, with 51% of its kinetic energy on O (16% on O1 and 16% on O4) and 42% on K; and the lowest mode of the waves that double the cell, at q = (0, 1/2, 0), is 28 cm⁻¹, with 46% of its kinetic energy on O (12% on O1 and 12% on O2), 35% on Co and 15% on P. Under 40 cm⁻¹ the fit can be off by tens of cm⁻¹, and can hide a weak instability. A mode can be low because its atoms are heavy, so these shares needn't show which atom is held most loosely.", "At 600 K its phonons are strongly damped. Heat then also shifts their frequencies, which is left out, and can change the value by a third or more. The widths and the four-phonon share may be too high, and the conductivity too low, since the crystal has stiff bonds, with phonons up to 3533 cm⁻¹, and where such bonds swing, as in a molecular ion, this method can overstate four-phonon scattering. Hydrogen's zero-point motion is large, and its effect on the force constants is left out. In our test, r²SCAN gave LiH 1.5 times its measured conductivity, and NaH 3 times a pressed pellet's.", "A separate calculation of its harmonic spectrum, by frozen waves, found no imaginary mode at its own wavevectors.", "The remaining notes are on the crystal's structure and ground state.", "The crystal's relaxation began in space group Pm with 20 atoms in the primitive cell, and didn't keep that symmetry."]}, "run_times": {"this_property": ["Drawing of randomly displaced supercells: 6 s on 4 vCPUs (AMD EPYC).", "r²SCAN+U single point, 50 runs (spin-polarised): from 65 s (120 atoms, 4 k-points) to 15 min (200 atoms, 6 k-points) on 16 vCPUs (AMD EPYC), summing to 4.1 h.", "r²SCAN+U single point, with its SCF unconverged, 23 runs (spin-polarised): from 10 min (120 atoms, 4 k-points) to 55 min (200 atoms, 4 k-points) on 16 vCPUs (AMD EPYC), summing to 11 h.", "r²SCAN+U single point, 24 runs (spin-polarised): from 8.4 min (120 atoms, 4 k-points) to 99 min (200 atoms, 4 k-points) on 32 vCPUs, summing to 22 h.", "PBEsol+U single point, 2 runs (40 atoms, 36 k-points, spin-polarised): 25 to 58 s each on 16 vCPUs (AMD EPYC).", "PBEsol+U search for the lowest filling of the orbitals (40 atoms, 8 k-points, spin-polarised, light settings): 4.9 min on 4 vCPUs (AMD EPYC).", "PBEsol+U relaxation, 2 runs (40 atoms, spin-polarised): 70 s (36 k-points, 10 steps) and 76 s (112 k-points, 2 steps) on 16 vCPUs (AMD EPYC).", "PBEsol+U single point with band energies, 2 runs (40 atoms, 112 k-points, spin-polarised): 69 s (bands at 22 k-points) and 2.2 min (bands at 124 k-points) on 16 vCPUs (AMD EPYC).", "PBEsol+U DFPT permittivity and Born charges with their ground state (40 atoms, 45 k-points, 96-point k-mesh for the field's response in a reduced basis, spin-polarised): 12 min on 16 vCPUs (AMD EPYC).", "phono3py and FourPhonon, phonon Boltzmann transport with three-phonon scattering and randomly sampled four-phonon processes, after a fit of force constants to given forces (20 atoms, 315 three-phonon q-points): 14 min on 16 vCPUs (AMD EPYC).", "Together these used 970 vCPU-hours."]}}